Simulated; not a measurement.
{"formula": "MnNi2Cu", "space_group": "P4/mmm", "property": "orbital make-up of the electronic states", "method": {"name": "r²SCAN, with Löwdin's projections of the states", "program": "our DFT code", "known_error": "In our tests on 61 crystals, our DFT code and VASP agreed within 0.05 eV on a centre and 1 point on a share nine times in ten, but another choice of orbitals often changes a share by 10 to 60% of itself, and typically moves a centre by 0.1 eV, or by 0.3 for an early metal's d and 0.7 for a metal's p."}, "notes": ["Our DFT code projects the states on free atoms' orbitals, made orthogonal by Löwdin's method, and our own script averages over energy, so counts and shares are approximate.", "A shell's centre is the mean energy of the middle 80% of its filled states, over all its element's atoms, and its marks are the means around their 10% and 90% points. Its count includes its share of the bonds, so a formally empty shell has one too.", "Energies are from the Fermi level, and states are counted down to −12 eV. A shell may have gaps between its marks, so its centre is a mean and needn't be a level. Weight in a distant band can pull a mark far out, and the centre too.", "Densities of states are of both spins, and are converged to about 5%, except beside narrow peaks and in dips. Those at the Fermi level are averaged over about 0.1 eV, so beside a steep edge they take in its tail.", "The rest of the states lies in shells that aren't named, such as most elements' outer s, or in no orbital, as between the atoms. Most metals' empty p shells aren't projected on, so their neighbours' counts and shares take in part of that weight.", "The remaining notes are on the crystal's structure and ground state.", "r²SCAN can give a metal moments that are too large, or that the real one lacks, and can choose the wrong order."], "caution": "The crystal's structure or ground state is in some doubt; see the notes after the results.", "structure": {"cell": {"a": 2.899, "c": 5.495}, "sites": [["Mn", "1a", 0, 0, 0], ["Ni", "2h", 0.5, 0.5, 0.2567], ["Cu", "1b", 0, 0, 0.5]], "relaxed_in": "r²SCAN", "starting_structure": "a calculated one from the Alexandria database"}, "values": {"filled_shells": {"Mn 3d": {"electrons_per_atom": 5.7, "centre_eV": -2.6, "lower_mark_eV": -4.6, "upper_mark_eV": -0.9}, "Ni 3d": {"electrons_per_atom": 8.9, "centre_eV": -2.06, "lower_mark_eV": -3.9, "upper_mark_eV": -0.7}, "Cu 3d": {"electrons_per_atom": 9.8, "centre_eV": -2.81, "lower_mark_eV": -4.2, "upper_mark_eV": -1.2}}, "states_at_the_fermi_level_per_eV_per_atom": 0.46, "mean_states_per_eV_per_atom_in_ranges_from_the_fermi_level": {"−1.5 to 0 eV": 1.58, "−0.3 to 0 eV": 0.52, "0 to 0.3 eV": 0.38, "0 to 1.5 eV": 0.43}, "shares_at_the_fermi_level_percent": {"Ni 3d": 55, "Mn 3d": 14, "Cu 3d": 8, "the rest": 23}, "states_at_the_fermi_level_per_eV_per_atom_of_its_element": {"Mn 3d": 0.26, "Ni 3d": 0.5, "Cu 3d": 0.15}}, "ground_state": {"method": "r²SCAN", "program": "our DFT code", "energy_above_hull_meV_per_atom": 68, "magnetic_order": "ferromagnetic"}, "notes_on_the_results": {"notes": ["Within 1.5 eV of the Fermi level the density of states, per eV and atom and averaged over about 0.1 eV, is highest (3.08) at the lower end of that range. Within 1.5 eV of the Fermi level it is lowest (0.34) at +0.30 eV.", "The remaining notes are on the crystal's structure and ground state.", "The crystal's relaxation moved far from the starting structure.", "The crystal's relaxation began in space group Pmmm with 4 atoms in the primitive cell, and ended within 0.03 Å of the higher symmetry of space group P4/mmm.", "Another structure of this formula, one from Alexandria in space group P4/mmm too but with its atoms arranged differently, lies 27 meV per atom below the crystal."]}, "run_times": {"this_property": ["Our DFT code, r²SCAN single point with density of states (4 atoms, 1,008 k-points, 6,348-point k-mesh for the density of states, spin-polarised): 30 s on 16 vCPUs (Intel Xeon)."]}}